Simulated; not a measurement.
{"formula": "C4H4BrCuO4PS", "space_group": "P2_1/c", "property": "relaxed structure and formation energy", "method": {"name": "r²SCAN+rVV10", "program": "dft", "known_error": "On molecular and organic crystals with hydrogen in our tests, none with a Hubbard U, it put 14 formation energies 0.1 eV per atom below their measured enthalpies, and made volumes 5% too small, on average. Its competing phases and elements may have used any of our builds. Put on one zero, their energies agreed within 0.13 meV per atom in nine of ten, but about one magnetic run in fifty ended in another state."}, "notes": ["The hull is built from a list of measured and predicted phases of these elements, in the same method. Most of those were relaxed by a learned potential and then loosely by DFT, which in a few left the potential's cell as it was.", "In our tests the cohesive energies of 22 transition metals missed by 0.4 eV per atom on average, and a compound carries its elements' errors in proportion.", "The formation energy leaves out zero-point energy, which matters with so much hydrogen.", "An organic compound can lie far above the hull and still keep, since its bonds change only over high barriers.", "The groups are judged by their atoms' distances, and leave out bonds to metals.", "A label such as H1 counts that element's sites, in the structure's order.", "r²SCAN binds monovalent Cu in oxides too weakly against divalent Cu and the metal, by about 0.1 eV for each Cu atom in our test against measurement. So it makes Cu₂O unstable against CuO and Cu, though the real one is stable.", "Without a U, the gap in r²SCAN+rVV10 of a compound with moments on an open d shell can be several times too narrow.", "r²SCAN+rVV10 can choose the wrong magnetic order, or give one to a crystal that really has none."], "caution": "Some of these results are doubtful; see the notes after them.", "values": {"formation_energy_eV_per_atom": -0.648, "energy_above_hull_meV_per_atom": 254, "cohesive_energy_eV_per_atom": 4.64, "band_gap_eV": 1.68, "gap_is_direct": false, "least_direct_gap_eV": 1.71, "density_g_per_cm3": 2.72, "volume_Å3_per_atom": 12.29, "magnetic_order": "antiferromagnetic", "kind_of_order_is_decided_in_this_method": false, "net_moment_μB_per_formula_unit": 0.0, "covalent_groups_of_non_metals_per_formula_unit": {"H2O": 1, "C4H2BrO3PS": 1}, "dimensions_of_bonding": 2, "is_polar": false, "nearest_neighbours_Å": {"H–O": 0.97, "H–C": 1.08, "C–C": 1.36, "P–O": 1.52, "C–S": 1.71, "Cu–O": 1.89, "C–Br": 1.89}, "neighbours": {"Cu": "5 O (4 at 1.89 to 1.99 and 1 at 2.68 Å) [1 more O at 2.96 Å]", "H1": "1 O at 1.00 Å, facing 1 O at 1.59 Å (O–H···O 175°)", "H2": "1 O at 0.97 Å, facing 1 Br at 2.74 Å (O–H···Br 170°)", "H3 and H4": "1 C at 1.08 Å", "C1": "2 C at 1.37 and 1.43 Å (110° apart) and 1 P at 1.79 Å", "C2 and C4": "1 H at 1.08 Å, 1 C at 1.36 to 1.37 Å and 1 S at 1.71 Å (C–C–S 110 to 113°)", "C3": "2 C at 1.36 and 1.43 Å (115° apart) and 1 Br at 1.89 Å", "P": "3 O (1 at 1.52, 1 at 1.53 and 1 at 1.55 Å) and 1 C at 1.79 Å", "O1": "1 P at 1.53 Å and 2 Cu at 1.91 and 2.68 Å", "O2 and O3": "1 P at 1.52 to 1.55 Å and 1 Cu at 1.89 to 1.95 Å (P–O–Cu 116 to 145°)", "O4": "2 H at 0.97 and 1.00 Å (108° apart) and 1 Cu at 1.99 Å", "S": "2 C at 1.71 Å (93° apart)", "Br": "1 C at 1.89 Å"}, "shortest_distances_of_other_pairs_Å": {"Cu–P": 2.97, "Cu–Cu": 3.44}, "lowest_mixture_of_other_formulas": [{"formula": "H3PO4", "space_group": "P2_1/c", "share_of_atoms": 0.444, "formation_energy_eV_per_atom": -1.641, "structure_is_from": "the Materials Project"}, {"formula": "C", "share_of_atoms": 0.25}, {"formula": "(H3O)Br", "space_group": "R3m", "share_of_atoms": 0.139, "formation_energy_eV_per_atom": -0.827, "structure_is_from": "the Materials Project"}, {"formula": "Cu3PS4", "space_group": "Pmn2_1", "share_of_atoms": 0.056, "formation_energy_eV_per_atom": -0.376, "structure_is_from": "the Materials Project"}, {"formula": "CuBr2", "space_group": "C2/m", "share_of_atoms": 0.052, "formation_energy_eV_per_atom": -0.422, "structure_is_from": "the Materials Project"}, {"formula": "CuS2", "space_group": "Pnnm", "share_of_atoms": 0.031, "formation_energy_eV_per_atom": -0.214, "structure_is_from": "the Materials Project"}, {"formula": "CuS", "space_group": "R-3m", "share_of_atoms": 0.028, "formation_energy_eV_per_atom": -0.291, "structure_is_from": "our own calculations"}], "energy_above_that_mixture_meV_per_atom": 254}, "measured": ["The calculation began from the structure of COD 7002443 (doi:10.1039/b907356f).", "Measured: volume 12.62 Å³/atom (291 K, diffraction)."], "structure": {"cell": {"a": 13.375, "b": 7.752, "c": 7.62, "beta": 95.68}, "sites": [["Cu", "4e", -0.0204, -0.0929, 0.1981], ["H", "4e", 0.1322, 0.1443, 0.3664], ["H", "4e", 0.19, 0.1977, 0.7885], ["H", "4e", 0.2086, 0.0184, 0.0405], ["H", "4e", 0.4952, 0.7035, 0.1437], ["C", "4e", 0.2425, 0.7588, 0.5535], ["C", "4e", 0.2622, 0.5853, 0.559], ["C", "4e", 0.3338, 0.6465, 0.0884], ["C", "4e", 0.4183, 0.7449, 0.1168], ["P", "4e", 0.1168, 0.6589, 0.0215], ["O", "4e", 0.0435, 0.6882, 0.5074], ["O", "4e", 0.1047, 0.5554, 0.8475], ["O", "4e", 0.1081, 0.5429, 0.1793], ["O", "4e", 0.1437, 0.272, 0.3738], ["S", "4e", 0.3872, 0.5415, 0.6024], ["Br", "4e", 0.3429, 0.097, 0.5974]], "relaxed_in": "r²SCAN+rVV10", "before_relaxation": {"source": "a measured one from the Crystallography Open Database", "space_group": "P2_1/c", "cell": {"a": 13.578, "b": 7.587, "c": 7.956, "beta": 99.82}, "sites": [["Cu", "4e", 0.0002, 0.0032, 0.1913], ["H", "4e", 0.1428, 0.1455, 0.254], ["H", "4e", 0.1694, 0.2138, 0.8639], ["H", "4e", 0.2202, 0.021, 0.0652], ["H", "4e", 0.4781, 0.6835, 0.1058], ["C", "4e", 0.2414, 0.7458, 0.5635], ["C", "4e", 0.2661, 0.5708, 0.5726], ["C", "4e", 0.3282, 0.6521, 0.0808], ["C", "4e", 0.4158, 0.7369, 0.0972], ["P", "4e", 0.1137, 0.6866, 0.0336], ["O", "4e", 0.0502, 0.6417, 0.5164], ["O", "4e", 0.0965, 0.5811, 0.8711], ["O", "4e", 0.0997, 0.5813, 0.1912], ["O", "4e", 0.1278, 0.25, 0.2788], ["S", "4e", 0.3949, 0.5437, 0.5998], ["Br", "4e", 0.3256, 0.0984, 0.5776]]}}, "notes_on_the_results": {"notes": ["DFT reaches this structure both by itself and after a learned potential has taken the relaxation's first steps. No distortion of lower symmetry was looked for, except any that an order of spins or orbitals brings, so the crystal may be unstable against one.", "The lowest orders that were compared lie within 1 meV per magnetic atom of each other, so in this method the crystal would order only below about 10 K, if at all, unless other pairs of spins couple more strongly.", "The crystal's relaxation moved far from the starting structure.", "Through its 5 O, Cu shares an edge with 1 Cu, and corners with 4 P. Through its 3 O, P shares corners with 4 Cu. That count leaves out C, S and Br.", "The strongest bonds, judged by their lengths, form layers, and the shortest contact between those is H–S at 3.04 Å. Between atoms other than H it is S–S at 3.59 Å.", "The formation energy is relative to fcc Cu, H₂ molecules, graphite, black P (measured enthalpies usually start from red P or else from white P, which lies higher), O₂ molecules, orthorhombic S₈ and solid Br₂.", "The CuS in the mixture lies 8 meV per atom below a measured form, which is in space group P6_3/mmc (COD 9009723).", "The magnetic order is undecided, since the lowest states are too close to rank with confidence.", "The gap depends on the order: in r²SCAN+rVV10 and on the same k-points, another state, with a net moment of 0.5 μB per formula unit, has a gap that is 0.05 eV narrower.", "The band gap is indirect, from Γ to the zone-boundary point k = (0, 0, 0.5). The least direct gap lies at Γ. Here k is in the reciprocal axes of the conventional cell."]}, "run_times": {"relaxation_and_ground_state": ["The learned potential PET-MAD, first guess at the structure, which DFT may not use (64 atoms): 55 s on 4 vCPUs (AMD EPYC).", "r²SCAN+rVV10 single point, 24 runs: from 7 s (64 atoms, 12 k-points, light settings) to 31 s (128 atoms, 9 k-points, spin-polarised, light settings) on 16 vCPUs (AMD EPYC), summing to 7.4 min.", "r²SCAN+rVV10 relaxation, 6 runs (64 atoms, spin-polarised): from 17 s (8 k-points, 2 steps) to 2.0 min (60 k-points, 2 steps) on 16 vCPUs (AMD EPYC), summing to 6.7 min.", "r²SCAN+rVV10 single point with band energies, 2 runs (64 atoms, 60 k-points, spin-polarised): 84 s (bands at 22 k-points) and 1.9 min (bands at 43 k-points) on 16 vCPUs (AMD EPYC).", "Together these used 4.7 vCPU-hours."]}}